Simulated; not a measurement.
{"formula": "YAgIn", "space_group": "P6_3/mmc", "property": "Bader charges", "method": {"name": "r²SCAN, with Bader's analysis of the density", "program": "our DFT code", "known_error": "In our tests on over 100 crystals, our DFT code's and VASP's mean charges of an element differed by 0.01 e in the median, and by about 0.3 e at most, in perchlorates, where our DFT code's match a calculation with all the electrons."}, "notes": ["A Bader charge is not an oxidation state: in a salt it's usually smaller, and in an alloy it also counts how the atoms share the space.", "Our own script averages the atoms' charges, and gives any maximum of the density on a bond between two like atoms of a non-metal or metalloid to those atoms.", "Electrons between the atoms, as in an electride, count as an atom's unless the density has a maximum there."], "values": {"mean_charges_e": {"Y": 1.63, "Ag": -1.02, "In": -0.62}, "mean_basin_volumes_Å3": {"Y": 17.2, "Ag": 26.0, "In": 27.3}}, "structure": {"cell": {"a": 4.796, "c": 7.074}, "sites": [["Y", "2a", 0, 0, 0], ["Ag", "2c", "1/3", "2/3", 0.25], ["In", "2d", "1/3", "2/3", 0.75]], "relaxed_in": "r²SCAN", "starting_structure": "a calculated one from the Alexandria database"}, "ground_state": {"method": "r²SCAN", "program": "our DFT code", "energy_above_hull_meV_per_atom": 24, "magnetic_order": "none"}, "notes_on_the_results": {"notes": ["The remaining notes are on the crystal's structure and ground state.", "The crystal lies 24 meV per atom above another structure of this formula, one built by analogy with a form of YAuIn, in space group P-62m."]}, "run_times": {"this_property": ["Our DFT code, r²SCAN single point with Bader charges (6 atoms, 847 k-points): 18 s on 4 vCPUs (Intel Xeon)."]}}